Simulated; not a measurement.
{"material": "amorphous SiO₂/largely crystalline HfO₂ with an oxide layer of 75% Mo and 25% Gd", "family": "dipole layers between amorphous silica and largely crystalline hafnia", "design": {"dopant": "Mo", "codopant": "Gd", "share": 25}, "added_cations_1e14_per_cm2": {"Gd": 1.81, "Mo": 5.44}, "method": "Learned potentials made this structure. NEP89 quenched the two films, and PET-MAD relaxed them, and then, with every mass set to 25 u, melted the middle of the stack at 5000 K, held it at 3200 K for 4.5 ps, cooled it to 1400 K in 9 ps and then to 100 K, and relaxed it. r²SCAN in VASP at 420 eV (PAW, Γ point, dipole correction) then relaxed it for up to 12 steps, towards 0.12 eV/Å. Atoms tagged 0 stayed where the potentials put them, and those tagged 2 moved as one body. A threshold shift is the vacuum step of a blank, which is the same stack with a layer of HfO₂, less this stack's. The learned potential is poor for open 4f shells, so it melted Y in place of Gd, and only the DFT relaxation tells the two apart. There Gd is trivalent, with its 4f electrons held in the core, so their levels are left out of the gap. Our DFT code has no PAW file of Eu, Gd or Yb with 4f in the core, so VASP calculated these cells. The undoped ones are our DFT code's.", "check_against_measurements": "This method missed its check: for six elements, differences between mean shifts were 0.32 V off, where 0.25 was allowed and predicting no change gives 0.44. That supports a large change's direction, and not its size. The other quantities are unchecked. Measured with Gd alone, in other stacks: about −0.35 V from a cap of unknown dose, though +0.11 V without the gate's silicon overlayer (Caraveo-Frescas et al., Applied Physics Letters, 2012). No measured shift was compared for Mo.", "limits": "There is no silicon channel, gate metal or fixed charge, and the layer was put at the interface by hand. The potentials have no explicit long-range electrostatics. PET-MAD's energies favour large dipoles more than r²SCAN's do, so it probably exaggerates differences between layers. The slab's free faces can set its gap. The melt's height is fixed by an assumed volume for each oxide, which the added thickness mostly repeats.", "note": "This is one small glass. Its step scatters from glass to glass by 0.6 to 1.2 V, depending on the layer, so only the mean of many is a prediction. A state's shares are of its weight inside VASP's PAW spheres, and another division would give other shares.", "zero_of_the_shifts": "The blank only adds HfO₂ to HfO₂, which should shift nothing, yet its vacuum step lies 0.26 ± 0.05 V from that of the stack with no layer, for an unknown cause. So the zero of these shifts is unsure by about that much, and those from the blank were mostly more negative than the measured ones.", "threshold_shift_of_all_cells_V": {"mean": -0.372, "standard_error": 0.076, "cells": 127, "mean_from_the_stack_with_no_layer": -0.111}, "r2SCAN": {"vacuum_step_hafnia_less_silica_eV": -0.393, "slab_gap_eV": 2.552, "highest_filled_state_shares": {"O": 0.95, "Si": 0.0, "Hf": 0.05, "Gd": 0.0, "Mo": 0.0}, "lowest_empty_state_shares": {"O": 0.23, "Si": 0.0, "Hf": 0.08, "Gd": 0.0, "Mo": 0.69}, "threshold_shift_V": -0.614, "largest_force_left_eV_per_angstrom": 0.277, "dopants": {"Gd": {"effective_coordination_number": 4.82, "oxygen_bond_angstrom": 2.253, "share_of_its_oxygens_on_Si": 0.2, "share_of_its_oxygens_on_Hf": 0.3}, "Mo": {"effective_coordination_number": 4.26, "oxygen_bond_angstrom": 1.814, "share_of_its_oxygens_on_Si": 0.04, "share_of_its_oxygens_on_Hf": 0.59}}, "Si_O_Si_bridges": 47, "oxygens_on_one_Si": 2, "O_O_bonds": 0}, "structure_from_the_learned_potentials": {"cell_angstrom": [10.5, 10.5, 30.0], "elements": "O Si O Si O O O O O O Si O Si O O O O Si O Si O O O Si O O Si O O O O Si Si Si O O Si O Si O O O O O O O Si Si Si O Si O Si Si O Si O O O O Si O Si Si O O O O O O Si O O Hf O O Hf Hf Hf Hf O Hf O O Hf O Hf Hf Hf Hf O Hf O O O Hf O O Hf Hf O O O O O O O O O O O Hf Hf O O O O O Hf O Hf Hf O Hf Hf O O O Hf O O O O O O O Hf O O O O O O O Gd O O Mo O O O Mo Mo O O O O O O Mo O O Gd O O O O O Mo O O O Mo", "tags": "01110011101001001010010001100110000011100011000111010000011110111111101121121222211212222111122112211222212212121121222121121112222112111112121111111111111111111111111111111", "positions_angstrom": [[3.092, 1.121, 7.401], [0.392, 8.433, 11.312], [5.32, 6.067, 9.614], [5.937, 9.112, 10.703], [2.183, 6.984, 5.61], [3.866, 6.94, 7.65], [1.615, 2.074, 9.539], [10.226, 8.088, 9.865], [2.866, 0.614, 11.368], [9.058, 6.115, 8.319], [2.864, 9.736, 10.497], [5.565, 9.463, 7.243], [1.804, 0.98, 8.367], [0.179, 5.58, 10.258], [3.583, 2.873, 5.587], [0.832, 9.074, 6.248], [7.839, 1.236, 10.017], [8.568, 6.41, 6.809], [2.072, 10.051, 9.122], [7.041, 9.083, 7.804], [3.903, 4.361, 7.884], [10.384, 7.227, 12.315], [1.005, 6.893, 7.922], [4.42, 4.039, 6.37], [9.868, 6.897, 5.919], [5.992, 7.727, 11.567], [7.41, 1.125, 11.613], [9.535, 0.22, 5.24], [8.294, 2.97, 7.87], [0.636, 1.837, 12.015], [4.395, 9.299, 10.258], [8.001, 0.454, 5.773], [0.483, 0.132, 5.975], [3.167, 1.306, 5.796], [6.786, 10.088, 5.035], [8.024, 4.979, 6.186], [2.97, 4.907, 11.41], [6.899, 5.334, 11.755], [7.146, 3.83, 11.216], [7.524, 7.674, 7.051], [7.779, 2.079, 5.594], [0.487, 0.898, 7.422], [6.916, 8.954, 9.41], [9.711, 4.769, 12.714], [7.997, 10.326, 7.302], [5.934, 3.531, 6.576], [3.774, 6.914, 6.006], [7.876, 2.741, 9.379], [2.004, 1.98, 11.136], [2.023, 8.529, 11.214], [7.532, 3.424, 6.518], [4.358, 5.515, 11.996], [3.947, 5.738, 8.757], [5.308, 9.598, 5.646], [4.627, 8.132, 5.294], [0.841, 7.464, 6.398], [4.285, 0.281, 5.228], [6.42, 3.461, 9.764], [6.437, 10.333, 11.656], [10.381, 9.822, 11.887], [10.229, 0.695, 12.715], [4.343, 5.45, 5.542], [10.384, 6.653, 9.089], [5.591, 6.206, 11.211], [8.647, 3.593, 10.563], [1.768, 5.425, 12.328], [2.906, 3.29, 11.415], [2.832, 5.534, 9.903], [8.652, 1.002, 12.628], [1.712, 0.873, 5.164], [0.232, 5.633, 11.887], [6.748, 2.552, 12.157], [3.694, 3.19, 22.958], [6.609, 8.441, 18.965], [9.453, 8.793, 16.167], [8.895, 8.436, 24.913], [9.382, 7.098, 17.594], [10.192, 3.185, 24.541], [2.28, 8.438, 23.44], [4.944, 3.186, 24.542], [6.415, 10.186, 23.15], [6.209, 1.58, 19.375], [5.93, 1.5, 17.37], [8.944, 6.685, 22.955], [8.802, 10.143, 20.744], [8.894, 1.438, 24.912], [10.191, 6.685, 24.54], [10.193, 10.185, 24.542], [7.529, 1.436, 23.437], [1.318, 5.017, 19.632], [2.657, 8.46, 21.348], [1.373, 1.6, 19.037], [0.076, 0.62, 17.363], [8.944, 10.184, 22.955], [3.646, 8.439, 24.916], [6.545, 4.814, 19.446], [2.43, 1.495, 21.166], [3.645, 4.942, 24.917], [2.279, 4.939, 23.441], [4.135, 6.8, 20.818], [7.302, 7.309, 17.278], [0.836, 4.936, 24.963], [3.645, 1.439, 24.915], [8.895, 4.937, 24.913], [1.166, 6.688, 23.152], [9.494, 5.833, 15.898], [8.945, 3.186, 22.954], [6.088, 8.435, 24.961], [10.12, 1.332, 20.152], [6.417, 3.185, 23.152], [7.297, 10.349, 19.368], [4.943, 10.185, 24.542], [3.878, 3.278, 20.856], [0.075, 9.12, 20.813], [6.087, 1.435, 24.964], [0.468, 5.722, 17.84], [1.166, 3.186, 23.153], [1.166, 10.188, 23.153], [7.53, 4.936, 23.437], [5.146, 3.332, 19.253], [2.278, 1.437, 23.441], [8.907, 6.692, 20.786], [4.346, 0.465, 18.936], [7.529, 8.436, 23.438], [3.74, 10.333, 20.836], [2.589, 5.024, 21.297], [5.03, 1.462, 21.083], [3.694, 10.187, 22.957], [4.942, 6.685, 24.541], [6.415, 6.685, 23.15], [3.695, 6.689, 22.957], [7.794, 4.934, 21.264], [7.755, 8.368, 21.352], [0.837, 8.436, 24.965], [7.798, 1.375, 21.359], [5.713, 6.669, 19.377], [9.016, 2.998, 20.8], [2.42, 2.172, 14.056], [0.354, 6.768, 20.382], [0.837, 1.435, 24.965], [0.225, 3.273, 18.239], [6.087, 4.935, 24.963], [5.084, 4.988, 21.057], [0.614, 8.269, 18.177], [6.82, 2.992, 16.106], [4.293, 0.767, 15.421], [10.439, 4.32, 20.796], [9.704, 0.032, 15.959], [8.501, 5.784, 19.008], [9.146, 3.248, 16.01], [4.509, 3.462, 15.521], [3.201, 2.306, 15.551], [4.404, 10.451, 17.132], [5.668, 9.214, 17.314], [1.439, 3.841, 15.824], [2.634, 6.869, 19.403], [8.702, 8.282, 19.196], [4.654, 6.55, 16.038], [0.043, 0.422, 14.309], [1.353, 8.38, 19.758], [6.975, 7.368, 14.713], [2.546, 1.693, 17.2], [8.489, 6.021, 13.907], [2.441, 3.31, 19.38], [7.719, 3.017, 19.267], [2.062, 10.104, 19.441], [6.904, 4.844, 14.816], [5.028, 8.754, 20.425], [6.307, 6.269, 15.996], [8.157, 0.768, 15.887], [3.028, 9.483, 16.985], [6.531, 4.784, 17.337], [10.477, 4.209, 16.663]]}, "structure_after_r2SCAN": {"cell_angstrom": [10.5, 10.5, 30.0], "elements": "O Si O Si O O O O O O Si O Si O O O O Si O Si O O O Si O O Si O O O O Si Si Si O O Si O Si O O O O O O O Si Si Si O Si O Si Si O Si O O O O Si O Si Si O O O O O O Si O O Hf O O Hf Hf Hf Hf O Hf O O Hf O Hf Hf Hf Hf O Hf O O O Hf O O Hf Hf O O O O O O O O O O O Hf Hf O O O O O Hf O Hf Hf O Hf Hf O O O Hf O O O O O O O Hf O O O O O O O Gd O O Mo O O O Mo Mo O O O O O O Mo O O Gd O O O O O Mo O O O Mo", "tags": "01110011101001001010010001100110000011100011000111010000011110111111101121121222211212222111122112211222212212121121222121121112222112111112121111111111111111111111111111111", "positions_angstrom": [[3.092, 1.121, 7.401], [0.433, 8.461, 11.322], [5.316, 6.069, 9.609], [5.933, 9.115, 10.693], [2.183, 6.984, 5.61], [3.866, 6.94, 7.65], [1.636, 2.098, 9.507], [10.239, 8.111, 9.878], [2.873, 0.632, 11.346], [9.058, 6.115, 8.319], [2.879, 9.747, 10.487], [5.565, 9.463, 7.243], [1.804, 0.98, 8.367], [0.155, 5.601, 10.277], [3.583, 2.873, 5.587], [0.832, 9.074, 6.248], [7.769, 1.249, 9.979], [8.568, 6.41, 6.809], [2.064, 10.055, 9.12], [7.041, 9.083, 7.804], [3.903, 4.361, 7.884], [10.429, 7.259, 12.32], [1.005, 6.893, 7.922], [4.42, 4.039, 6.37], [9.868, 6.897, 5.919], [5.98, 7.733, 11.559], [7.378, 1.136, 11.586], [9.535, 0.22, 5.24], [8.294, 2.97, 7.87], [0.645, 1.889, 11.939], [4.405, 9.314, 10.216], [8.001, 0.454, 5.773], [0.483, 0.132, 5.975], [3.167, 1.306, 5.796], [6.786, 10.088, 5.035], [8.024, 4.979, 6.186], [2.955, 4.917, 11.403], [6.898, 5.36, 11.73], [7.175, 3.856, 11.225], [7.524, 7.674, 7.051], [7.779, 2.079, 5.594], [0.487, 0.898, 7.422], [6.922, 8.947, 9.407], [9.595, 4.879, 12.744], [7.997, 10.326, 7.302], [5.934, 3.531, 6.576], [3.774, 6.914, 6.006], [7.867, 2.759, 9.375], [2.032, 2.01, 11.101], [2.061, 8.526, 11.196], [7.532, 3.424, 6.518], [4.339, 5.535, 11.994], [3.947, 5.738, 8.757], [5.308, 9.598, 5.646], [4.627, 8.132, 5.294], [0.841, 7.464, 6.398], [4.285, 0.281, 5.228], [6.438, 3.518, 9.763], [6.414, 10.339, 11.643], [10.473, 9.849, 11.944], [10.245, 0.77, 12.678], [4.343, 5.45, 5.542], [10.382, 6.667, 9.099], [5.578, 6.209, 11.208], [8.669, 3.583, 10.563], [1.728, 5.364, 12.323], [2.964, 3.302, 11.351], [2.822, 5.562, 9.899], [8.662, 0.984, 12.525], [1.712, 0.873, 5.164], [0.194, 5.637, 11.913], [6.75, 2.572, 12.148], [3.581, 3.771, 22.836], [6.517, 9.001, 18.912], [9.259, 9.325, 16.159], [8.781, 9.017, 24.791], [9.277, 7.638, 17.524], [10.078, 3.766, 24.419], [2.167, 9.018, 23.318], [4.83, 3.766, 24.421], [6.302, 10.766, 23.029], [6.117, 2.138, 19.336], [5.852, 2.026, 17.338], [8.83, 7.266, 22.833], [8.705, 10.729, 20.654], [8.781, 2.019, 24.791], [10.078, 7.266, 24.419], [10.079, 10.765, 24.42], [7.415, 2.016, 23.315], [1.226, 5.596, 19.566], [2.534, 9.026, 21.233], [1.27, 2.161, 19.004], [-0.061, 1.154, 17.326], [8.83, 10.765, 22.834], [3.532, 9.019, 24.794], [6.423, 5.388, 19.344], [2.307, 2.06, 21.052], [3.532, 5.523, 24.795], [2.166, 5.52, 23.319], [4.023, 7.371, 20.717], [7.192, 7.869, 17.208], [0.722, 5.517, 24.841], [3.532, 2.02, 24.794], [8.782, 5.518, 24.792], [1.053, 7.268, 23.03], [9.395, 6.375, 15.833], [8.832, 3.767, 22.833], [5.975, 9.016, 24.839], [10.002, 1.912, 20.077], [6.303, 3.766, 23.03], [7.194, 10.9, 19.297], [4.829, 10.766, 24.42], [3.778, 3.844, 20.755], [-0.055, 9.694, 20.684], [5.974, 2.016, 24.842], [0.354, 6.255, 17.774], [1.052, 3.767, 23.032], [1.053, 10.768, 23.031], [7.416, 5.516, 23.316], [5.052, 3.88, 19.181], [2.165, 2.018, 23.32], [8.799, 7.263, 20.687], [4.226, 1.046, 18.879], [7.415, 9.017, 23.316], [3.623, 10.886, 20.74], [2.476, 5.608, 21.201], [4.901, 2.026, 21.011], [3.581, 10.768, 22.836], [4.829, 7.266, 24.419], [6.302, 7.266, 23.029], [3.581, 7.269, 22.835], [7.675, 5.505, 21.157], [7.641, 8.945, 21.237], [0.724, 9.017, 24.843], [7.672, 1.969, 21.239], [5.611, 7.244, 19.319], [8.893, 3.59, 20.695], [2.274, 2.682, 13.992], [0.242, 7.34, 20.275], [0.724, 2.016, 24.843], [0.119, 3.788, 18.161], [5.974, 5.515, 24.841], [4.958, 5.557, 20.951], [0.517, 8.81, 18.047], [6.704, 3.53, 16.054], [4.19, 1.346, 15.381], [10.312, 4.907, 20.678], [9.591, 0.539, 15.922], [8.388, 6.336, 18.918], [9.035, 3.818, 15.953], [4.345, 4.036, 15.46], [3.048, 2.865, 15.495], [4.292, 11.013, 17.082], [5.554, 9.776, 17.296], [1.357, 4.373, 15.768], [2.533, 7.425, 19.294], [8.601, 8.81, 19.102], [4.586, 7.204, 15.864], [0.02, 0.679, 14.281], [1.242, 8.938, 19.636], [6.988, 7.885, 14.608], [2.439, 2.228, 17.155], [8.446, 6.405, 13.82], [2.331, 3.888, 19.3], [7.601, 3.595, 19.163], [1.942, 10.67, 19.34], [6.772, 5.375, 14.735], [4.906, 9.321, 20.352], [6.232, 6.857, 15.904], [8.082, 1.342, 15.748], [2.936, 10.016, 16.908], [6.377, 5.372, 17.25], [10.385, 4.746, 16.616]]}, "run_times": ["melt and quench of 2 cells with the learned potential PET-MAD, 64 runs (173 atoms): 2,677 to 6,083 s each on 4 vCPUs (AMD EPYC, Intel Xeon).", "r²SCAN relaxation in VASP, 128 runs (173 atoms): 1,698 to 10,120 s each on 16 vCPUs (AMD EPYC, Intel Xeon).", "HSE06 single point in VASP, 4 runs (173 atoms): 1,449 to 2,208 s each on 16 vCPUs (AMD EPYC, Intel Xeon)."]}